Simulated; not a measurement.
{"formula": "Ca2BiO2(AsO4)", "space_group": "Cmc2_1", "property": "point defect", "of": {"defect": "O vacancy", "site": ["O", "8b", 0.1523, 0.4977, 0.7498]}, "method": {"name": "HSE06 supercell at one k-point, with the atoms held where r²SCAN left them after a search in PBEsol, and corrected for its size", "program": "VASP 6.6.1, with our DFT code for the band gap and the permittivities, and pydefect 0.10.1 for the correction", "known_error": "Seven anion vacancies' levels were 0.5 eV from measured ones on average."}, "notes": ["A charge more negative than −2 would be unusual for this defect, and isn't counted.", "Only the nearest neighbours are listed, so longer bonds may be left out.", "In such a compound of Bi, HSE06's gap may be too wide as well as too narrow, and the levels' depths err with it.", "The remaining notes are on the crystal's structure and ground state.", "With spin–orbit coupling a gap in r²SCAN is usually too narrow, so it needn't be nearer the real one than the gap without."], "caution": "Some of these results are doubtful; see the notes after them.", "values": {"host_band_gap_eV": 4.53, "stable_charges": null, "transition_levels": [{"charges": "+2/0", "above_valence_band_eV": 2.41, "below_conduction_band_eV": 2.12}, {"charges": "0/-2", "above_valence_band_eV": null, "below_conduction_band_eV": null}]}, "structure": {"cell": {"a": 8.872, "b": 11.927, "c": 5.553}, "sites": [["Ca", "8b", 0.1973, 0.1061, 0], ["Bi", "4a", 0, 0.4099, 0.0096], ["As", "4a", 0, 0.1821, 0.4561], ["O", "4a", 0, 0.0522, 0.3276], ["O", "4a", 0, 0.1823, 0.7599], ["O", "8b", 0.1523, 0.4977, 0.7498], ["O", "8b", 0.1566, 0.2447, 0.344]], "relaxed_in": "r²SCAN", "starting_structure": "a measured one from the Crystallography Open Database"}, "ground_state": {"method": "r²SCAN", "program": "our DFT code", "energy_above_hull_meV_per_atom": 0, "magnetic_order": "none"}, "notes_on_the_results": {"notes": ["Charges from +2 to −4 were calculated, in a supercell of 80 atoms whose images lie 10.5 Å apart. There, at one mean-value k-point, away from Γ, VASP relaxed 21 defect structures with PBEsol, and then, with r²SCAN, the best at each charge that the defect held. A relaxation stops, often at its first step in the second functional, once it is predicted to gain under 4 meV more in the first or 8 meV in the second, and that gain is counted. One that runs out of steps may have up to 50 meV left. The size correction (after Kumagai and Oba) uses a static permittivity of 9.8 to 14.9 by axis. Of three sites it is on the one that is lowest at a charge of +2, by 1.66 and 2.00 eV in PBEsol. Its other charges were started only there, and on another site its levels may differ. Of the four sites that O has, only three were calculated.", "VASP then ran HSE06 on seven of the defect's structures and on the perfect cell, with the atoms held. Those are the states that were stable in r²SCAN or might become so, and the hybrid hasn't tested any other charge. The valence-band top is the perfect cell's highest level, moved by r²SCAN's step from its k-point to the true top, and the gap of 4.5 eV is HSE06's by our DFT code. These values leave out spin–orbit coupling, which narrows the ground state's gap by 0.35 eV.", "The study in r²SCAN has these doubts. At a charge of −2, but for the move of the conduction-band bottom to HSE06's, electrons are bound hardly more deeply than in the perfect crystal, if at all, and may lie on the host. So that charge isn't counted. At a charge of −4, but for the move of the conduction-band bottom to HSE06's, electrons are bound hardly more deeply than in the perfect crystal, if at all, and may lie on the host. So that charge isn't counted. A separate search, for the crystal's neutral vacancies, which our DFT code relaxed from a learned potential's guesses, found this defect lower, with a formation energy at the valence-band top of 0.59 eV at a charge of 0, though perhaps on another site. So a stable charge or a level may be missing or wrong here. Whether a charge more negative than 0 is stable isn't known, since that turns on an energy that this method can't give. The hybrid ran only on its structures, so a level beside a charge of −2 and −4 isn't settled here either.", "As the Fermi level rises through the gap, the defect's charge seems to go from +2 to 0, then −2, then −4. (+2/0) lies 2.41 eV above the valence-band top and 2.12 eV below the conduction-band bottom. It takes more than one electron at once, but there the charge +1 lies 0.07 eV higher, so near that a negative U isn't shown. (0/−2) isn't settled, and came out 3.75 eV above the valence-band top and 0.78 eV below the conduction-band bottom. It takes more than one electron at once (negative U), and there the charge −1 lies 1.03 eV higher. (−2/−4) isn't settled, and came out 3.98 eV above the valence-band top and 0.55 eV below the conduction-band bottom. It takes more than one electron at once (negative U), and there the charge −3 lies 0.61 eV higher.", "Counting from the valence-band top, the study from r²SCAN's energies, in the same gap, has (+2/0) at 2.37 eV; (0/−2) at 3.58 eV; (−2/−4) at 3.85 eV. Not all of that study's levels are settled.", "At a charge of +2, its 2 nearest Bi (at first 2.20 to 2.24 Å away) move about 0.3 Å outwards, and its 2 nearest Ca (at first 2.29 to 2.32 Å away) move about 0.2 Å outwards. At a charge of 0, its 2 nearest Bi (at first 2.20 to 2.24 Å away) move about 0.1 Å inwards, and its 2 nearest Ca (at first 2.29 to 2.32 Å away) move about 0.1 Å outwards. At a charge of −2, its 2 nearest Bi (at first 2.20 to 2.24 Å away) move about 0.2 Å inwards, and its 2 nearest Ca (at first 2.29 to 2.32 Å away) move about 0.2 Å outwards. At a charge of −4, one O atom nearby moves 1.5 Å, and then has 1 Bi at 2.14 Å and 2 Ca at 2.26 Å, while one other O atom moves 0.9 Å away from the site.", "At a charge of −2 at least one starting structure didn't settle, or rearranged the whole cell, and is left out. At a charge of −4 the defect has more electrons than its kind usually holds. The extra electrons may be trapped on the host's atoms beside it, and no run shows whether they would be lower if trapped far away.", "The remaining notes are on the crystal's structure and ground state.", "Without spin–orbit coupling, a wide gap in r²SCAN of an oxide of Bi is typically within about 10% of the measured edge of absorption."]}, "run_times": {"this_property": ["Our DFT code, r²SCAN single point (20 atoms, 36 k-points): 14 s on 4 vCPUs (AMD EPYC).", "Our DFT code, HSE06 single point with band energies (20 atoms, 36 k-points, bands at 2 k-points): 82 s on 16 vCPUs (AMD EPYC).", "Our DFT code, r²SCAN single point with band energies (20 atoms, 64 k-points, bands at 4 k-points): 23 s on 4 vCPUs (AMD EPYC).", "Our DFT code, r²SCAN DFPT Γ-point phonons, permittivity and Born charges with their ground state (20 atoms, 36 k-points, further k-points of its own for the field's response): 98 s on 4 vCPUs (AMD EPYC 9R45).", "pydefect, finite-size charge corrections, 31 runs: 2 to 4 s each on 4 vCPUs, summing to 77 s.", "Its runs, timed or not, include those on the perfect crystal, and the semilocal search for the defect's structures."]}}